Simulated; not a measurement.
{"formula": "Ca2Pd7In12", "space_group": "P-6", "property": "plasma frequency and Fermi velocity", "method": {"name": "r²SCAN", "program": "The DFT code and BoltzTraP2 26.3.1", "known_error": "In our tests on 28 metals, its plasma frequencies missed the measured ones by 13% in the median and were mostly too high, most of all in the magnets Fe and FeSn, at 1.7 and 2.6 times the measured."}, "notes": ["BoltzTraP2 interpolated the bands from 1029 irreducible k-points. The sums over the Fermi surface are at 300 K, without spin–orbit coupling. The plasma frequency is Drude's, unscreened. All electrons are taken to have one mean free path λ, which isn't calculated. Correlations that make electrons heavier are left out."], "structure": {"cell": {"a": 10.794, "c": 4.408}, "sites": [["Ca", "1a", 0, 0, 0], ["Ca", "1d", "1/3", "2/3", 0.5], ["Pd", "1e", "2/3", "1/3", 0], ["Pd", "3j", 0.0276, 0.4563, 0], ["Pd", "3k", 0.2433, 0.2302, 0.5], ["In", "3j", 0.148, 0.747, 0], ["In", "3j", 0.3715, 0.194, 0], ["In", "3k", 0.0257, 0.2809, 0.5], ["In", "3k", 0.541, 0.417, 0.5]], "relaxed_in": "r²SCAN", "starting_structure": "a calculated one from the Alexandria database"}, "values": {"plasma_frequency_eV": 3.89, "rms_fermi_velocity_1e5_m_per_s": 5.79, "resistivity_times_mean_free_path_1e-16_ohm_m2": 21.2, "lowest_plasma_frequency_eV": 2.69, "highest_plasma_frequency_eV": 5.56, "resistivity_times_mean_free_path_along_best_axis_1e-16_ohm_m2": 11.3, "resistivity_times_mean_free_path_along_worst_axis_1e-16_ohm_m2": 37.7}, "ground_state": {"method": "r²SCAN", "program": "dft", "energy_above_hull_meV_per_atom": 63, "magnetic_order": "none"}, "notes_on_the_results": {"notes": ["The plasma frequency is 2.69 eV in the ab plane and 5.56 along c, with a root mean square of 3.89. On their own k-mesh, these sums have 0.37 states per eV and atom at the Fermi level.", "The resistivity times λ is 37.7 × 10⁻¹⁶ Ω m² in the ab plane and 11.3 along c, with a harmonic mean of 21.2."]}, "run_times": {"this_property": ["r²SCAN single point with band energies, 10 runs (21 atoms, 144 k-points): from 44 s (bands at 30 k-points) to 4.5 min (bands at 320 k-points) on 16 vCPUs (Intel Xeon), summing to 27 min.", "BoltzTraP2, band interpolation and Boltzmann transport, 5 runs (21 atoms): from 3 s (11 bands, 30 irreducible k-points) to 8 s (13 bands, 1,029 irreducible k-points) on 4 vCPUs (AMD EPYC), summing to 24 s.", "Together these used 7.3 vCPU-hours."]}}